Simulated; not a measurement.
{"formula": "Eu2GaO3F", "space_group": "P4/nmm", "property": "Bader charges", "method": {"name": "r²SCAN, with Bader's analysis of the density", "program": "our DFT code", "known_error": "In our tests on over 100 crystals, our DFT code's and VASP's mean charges of an element differed by 0.01 e in the median, and by about 0.3 e at most, in perchlorates, where our DFT code's match a calculation with all the electrons."}, "notes": ["Sites are numbered by element in the order of the structure's list, and are given only where an element's atoms differ by 0.05 e or more.", "A Bader charge is not an oxidation state: in a salt it's usually smaller, and in an alloy it also counts how the atoms share the space.", "Our own script averages the atoms' charges, and gives any maximum of the density on a bond between two like atoms of a non-metal or metalloid to those atoms.", "Electrons between the atoms, as in an electride, count as an atom's unless the density has a maximum there.", "The remaining notes are on the crystal's structure and ground state.", "r²SCAN can make the volume of a compound of divalent Eu 5% too small.", "r²SCAN can choose the wrong magnetic order in a metal."], "caution": "The crystal's structure or ground state is in some doubt; see the notes after the results.", "structure": {"origin_choice": 2, "cell": {"a": 3.812, "c": 13.111}, "sites": [["Eu", "2c", 0.25, 0.25, 0.1019], ["Eu", "2c", 0.25, 0.25, 0.3786], ["Ga", "2c", 0.25, 0.25, 0.7729], ["O", "2c", 0.25, 0.25, 0.9172], ["O", "4f", 0.75, 0.25, 0.2544], ["F", "2c", 0.25, 0.25, 0.5691]], "relaxed_in": "r²SCAN", "starting_structure": "a calculated one from the Open Quantum Materials Database"}, "values": {"mean_charges_e": {"Eu": 1.58, "Ga": 1.93, "O": -1.41, "F": -0.88}, "charges_of_unlike_sites_e": {"Eu1": 1.56, "Eu2": 1.61}, "mean_basin_volumes_Å3": {"Eu": 17.8, "Ga": 7.2, "O": 12.6, "F": 14.8}}, "ground_state": {"method": "r²SCAN", "program": "our DFT code", "energy_above_hull_meV_per_atom": 92, "magnetic_order": "ferromagnetic", "kind_of_order_is_decided_in_this_method": false}, "notes_on_the_results": {"notes": ["The remaining notes are on the crystal's structure and ground state.", "Going by its formulas, the lowest mixture of competing phases holds more trivalent Eu than the crystal does. r²SCAN binds that ion too weakly, and so puts the crystal too low against that mixture.", "The magnetic order is undecided, since the lowest states are too close to rank with confidence.", "r²SCAN puts europium's filled 4f states too high, which often closes a gap, and then makes its magnetic order unreliable. In that functional the crystal's electrons nearly fill whole bands, so the real one may well be a semiconductor."]}, "run_times": {"this_property": ["Our DFT code, r²SCAN single point with Bader charges (14 atoms, 484 k-points, spin-polarised): 63 s on 16 vCPUs (Intel Xeon)."]}}